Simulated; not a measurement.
{"series": "Core levels after adsorption of the hydrides of group 15 on bare cubic TaN(100), distorted", "what_changes": "the element", "about": "These values are gathered from the members' own records, and the series may have further members that aren't given here. A pair of members is compared in the methods that have both. The methods disagree on it if two put it in opposite orders, each by more than any stated margin, and it's otherwise too close to tell if one is within that margin. Signs are counted likewise. A percentage is null where the mean size is within the margin. Agreement between methods doesn't show that they're right.", "quantities": [{"quantity": "shift of the named atom's line from the free molecule's, in eV", "methods_and_checks": ["Plane-wave PAW DFT in VASP 6.6.1, as the difference of total energies with and without a core hole, corrected on a surface for the hole's periodic images. Each functional takes the same structure, which r²SCAN+rVV10 in our DFT code relaxed, mostly from a learned potential's proposal. Each element's binding energies are tied to one measured line, so the functionals' agreement on their size shows little, and it's their changes between members that test them. The runs have a frozen core, and on our test molecules r²SCAN's 2p shifts of Al, Si, P and S were on average 6 to 7% larger than all-electron PySCF's, by up to 0.6 eV, and some metals' were off by as large a share or more. A small shift whose initial- and final-state parts nearly cancel can be off by a larger one. A member with unlike atoms of an element gives the sort that its note names. Unless the quantity names an element, that atom can be of another element from one member to the next, as the one that binds comes first. Outside metals each face has its own zero, its vacuum level, so a change of binding energy between faces includes that of their potentials, and spectra wouldn't show it as it stands. Members can differ in their site and coverage, and their own records have the known errors."], "members": [{"member": "NH3", "note": "1s of N in NH3, bonded to 3 H, and to Ta of the surface; counted from free NH3's N bonded to 3 H; its own record has a doubt; its sort is unchecked against measurements. Here the slab is probably too thin or too distorted, so Ta's lines may be off by 0.8 eV, which can be most of a shift, and others are less sure.", "r²SCAN": -1.12, "RPBE": -1.35, "PBEsol": -1.07}, {"member": "PH3", "note": "2p3/2 of P in PH3, bonded to 3 H, and to Ta of the surface; counted from free PH3's P bonded to 3 H; its own record has a doubt; its sort is unchecked against measurements. Here the slab is probably too thin or too distorted, so Ta's lines may be off by 0.8 eV, which can be most of a shift, and others are less sure.", "r²SCAN": -1.91, "RPBE": -2.13, "PBEsol": -1.86}, {"member": "AsH3", "note": "3d5/2 of As in AsH3, bonded to 3 H, and to Ta of the surface; counted from free AsH3's As bonded to 3 H; its own record has a doubt; its sort is unchecked against measurements. Here the slab is probably too thin or too distorted, so Ta's lines may be off by 0.8 eV, which can be most of a shift, and others are less sure.", "r²SCAN": -1.94, "RPBE": -2.15, "PBEsol": -1.89}], "agreement": {"margin": 0.1, "all methods": {"on_each_member's_sign": {"agree": 3, "disagree": 0}, "on_each_pair's_order": {"agree": 2, "disagree": 0, "too_close_to_tell": 1}}, "RPBE against r²SCAN": {"on_each_member's_sign": {"agree": 3, "disagree": 0}, "on_each_pair's_order": {"agree": 2, "disagree": 0, "too_close_to_tell": 1}, "mean_difference": -0.22, "mean_absolute_difference_as_percent_of_the_mean_size": 13.3, "mean_absolute_difference_in_changes_between_members_as_percent_of_their_mean_size": 2.4}, "PBEsol against r²SCAN": {"on_each_member's_sign": {"agree": 3, "disagree": 0}, "on_each_pair's_order": {"agree": 2, "disagree": 0, "too_close_to_tell": 1}, "mean_difference": 0.05, "mean_absolute_difference_as_percent_of_the_mean_size": 3.0, "mean_absolute_difference_in_changes_between_members_as_percent_of_their_mean_size": 0.0}}}, {"quantity": "shift from the substrate's own line, of a surface atom that the species has changed, in eV", "methods_and_checks": ["Plane-wave PAW DFT in VASP 6.6.1, as the difference of total energies with and without a core hole, corrected on a surface for the hole's periodic images. Each functional takes the same structure, which r²SCAN+rVV10 in our DFT code relaxed, mostly from a learned potential's proposal. Each element's binding energies are tied to one measured line, so the functionals' agreement on their size shows little, and it's their changes between members that test them. The runs have a frozen core, and on our test molecules r²SCAN's 2p shifts of Al, Si, P and S were on average 6 to 7% larger than all-electron PySCF's, by up to 0.6 eV, and some metals' were off by as large a share or more. A small shift whose initial- and final-state parts nearly cancel can be off by a larger one. A member with unlike atoms of an element gives the sort that its note names. Unless the quantity names an element, that atom can be of another element from one member to the next, as the one that binds comes first. Outside metals each face has its own zero, its vacuum level, so a change of binding energy between faces includes that of their potentials, and spectra wouldn't show it as it stands. Members can differ in their site and coverage, and their own records have the known errors."], "members": [{"member": "NH3", "note": "4f7/2 of surface Ta bonded to 5 N, and to N of the species; its own record has a doubt; its sort is unchecked against measurements. Here the slab is probably too thin or too distorted, so Ta's lines may be off by 0.8 eV, which can be most of a shift, and others are less sure.", "r²SCAN": -0.13, "RPBE": -0.17, "PBEsol": -0.17}, {"member": "PH3", "note": "4f7/2 of surface Ta bonded to 5 N, and to P of the species; its own record has a doubt; its sort is unchecked against measurements. Here the slab is probably too thin or too distorted, so Ta's lines may be off by 0.8 eV, which can be most of a shift, and others are less sure.", "r²SCAN": -0.22, "RPBE": -0.25, "PBEsol": -0.25}, {"member": "AsH3", "note": "4f7/2 of surface Ta bonded to 5 N, and to As of the species; its own record has a doubt; its sort is unchecked against measurements. Here the slab is probably too thin or too distorted, so Ta's lines may be off by 0.8 eV, which can be most of a shift, and others are less sure.", "r²SCAN": -0.22, "RPBE": -0.24, "PBEsol": -0.24}], "agreement": {"margin": 0.1, "all methods": {"on_each_member's_sign": {"agree": 3, "disagree": 0}, "on_each_pair's_order": {"agree": 0, "disagree": 0, "too_close_to_tell": 3}}, "RPBE against r²SCAN": {"on_each_member's_sign": {"agree": 3, "disagree": 0}, "on_each_pair's_order": {"agree": 0, "disagree": 0, "too_close_to_tell": 3}, "mean_difference": -0.03, "mean_absolute_difference_as_percent_of_the_mean_size": 15.8, "mean_absolute_difference_in_changes_between_members_as_percent_of_their_mean_size": null}, "PBEsol against r²SCAN": {"on_each_member's_sign": {"agree": 3, "disagree": 0}, "on_each_pair's_order": {"agree": 0, "disagree": 0, "too_close_to_tell": 3}, "mean_difference": -0.03, "mean_absolute_difference_as_percent_of_the_mean_size": 15.8, "mean_absolute_difference_in_changes_between_members_as_percent_of_their_mean_size": null}}}]}